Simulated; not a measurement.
{"formula": "CaSn2S4", "space_group": "Pnma", "property": "effective masses", "method": {"name": "r²SCAN+rVV10 without spin–orbit coupling or phonons, as the bare bands' conductivity masses, averaged over each edge's carriers at 300 K", "program": "The DFT code and BoltzTraP2 26.3.1", "known_error": "In our tests against HSE06 with spin–orbit coupling, r²SCAN's mean masses were 8% off for the electrons of 12 semiconductors and 13% off for the holes of nine, which were mostly too light."}, "notes": ["A carrier's mass is the harmonic mean over directions.", "The distance to the next band is the least at one k-point, among the states within 0.1 eV of the edge.", "Coordinates of k are in the reciprocal axes of the conventional cell.", "The remaining notes are on the crystal's structure and ground state.", "The gap in r²SCAN+rVV10 is typically 20 to 30% too narrow, by our tests."], "structure": {"cell": {"a": 13.993, "b": 8.152, "c": 6.644}, "sites": [["Ca", "4c", 0.2277, 0.25, 0.488], ["Sn", "4a", 0, 0, 0], ["Sn", "4c", 0.4026, 0.25, 0.9151], ["S", "4c", 0.0626, 0.25, 0.7213], ["S", "4c", 0.4027, 0.25, 0.2725], ["S", "8d", 0.1734, 0.5225, 0.247]], "relaxed_in": "r²SCAN+rVV10", "starting_structure": "a calculated one from the Open Quantum Materials Database"}, "values": {"electron_mass_mₑ": 0.78, "electron_masses_by_direction_mₑ": {"along c": 0.47, "along b": 0.82, "along a": 2.1}, "electron_density_of_states_mass_mₑ": 1.8, "effective_density_of_conduction_states_at_300_K_per_cm3": 6.3e+19, "conduction_bottom_at": "near k = (0.07, 0, 0.3)", "distance_to_the_next_conduction_band_eV": 0.0, "hole_mass_mₑ": 1.6, "hole_masses_by_direction_mₑ": {"along a": 0.93, "along b": 1.9, "along c": 3.3}, "hole_density_of_states_mass_mₑ": 4.3, "effective_density_of_valence_states_at_300_K_per_cm3": 2.3e+20, "valence_top_at": "near k = (0, 0.43, 0.34)", "distance_to_the_next_valence_band_eV": 0.0}, "ground_state": {"method": "r²SCAN+rVV10", "program": "dft", "energy_above_hull_meV_per_atom": 79, "magnetic_order": "none"}, "run_times": {"this_property": ["r²SCAN+rVV10 single point with band energies, 7 runs (28 atoms, 18 k-points): from 7 s (bands at 2 k-points) to 78 s (bands at 320 k-points) on 16 vCPUs (AMD EPYC), summing to 5.2 min.", "BoltzTraP2, band interpolation and Boltzmann transport (28 atoms, 8 bands, 569 irreducible k-points): 21 s on 4 vCPUs (AMD EPYC).", "Together these used 85 vCPU-minutes."]}}